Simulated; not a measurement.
{"formula": "B6As", "space_group": "R-3m", "property": "point defect", "of": {"defect": "interstitial H"}, "method": {"name": "r²SCAN supercell at one k-point, searched from several starting structures in PBEsol, corrected for its size, and set against HSE06's band edges", "program": "VASP 6.6.1, with our DFT code for the band edges and the permittivity, and pydefect 0.10.1 for the correction", "known_error": "Hydrogen's levels were 0.07 eV from measured ones on average in eight semiconductors, though in wide gaps it came out deep where a shallow state is also seen; formation energies were 0.5 eV off for Schottky and Frenkel pairs, nearly all in halides, and a like calculation of neutral oxygen vacancies was 0.8 eV off."}, "notes": ["Charges from +1 to −1 were calculated, in a supercell of 112 atoms whose images lie 10.6 Å apart. There, at one mean-value k-point, away from Γ, VASP relaxed 13 defect structures with PBEsol, and then, with r²SCAN, the best at each charge that the defect held. A relaxation stops, often at its first step in the second functional, once it is predicted to gain under 4 meV more in the first or 8 meV in the second, and that gain is counted. One that runs out of steps may have up to 50 meV left. The size correction (after Kumagai and Oba) uses a static permittivity of 7.5 to 8.2 by axis.", "H₂ is taken as no richer than at 1000 K and 1 bar, and all else is at 0 K.", "Only its likeliest places were calculated, so a lower one may have been missed. Only the nearest neighbours are listed, so longer bonds may be left out. HSE06 often makes so wide a gap too narrow, by a few tenths of an eV or, in the widest, by over 2 eV, so levels may lie further from one edge or both than is given, and one just inside the true gap may be missed. The edges' error also passes into the formation energies of charged states, and of those with a shallow or localised carrier.", "The remaining notes are on the crystal's structure and ground state.", "The gap in r²SCAN is typically 20 to 30% too narrow, by our tests."], "values": {"host_band_gap_eV": 3.4, "stable_charges": [1, -1], "transition_levels": [{"charges": "+1/-1", "above_valence_band_eV": 2.74, "below_conduction_band_eV": 0.66}], "formation_energy_with_fermi_level_at_valence_band_top_eV": {"+1": 0.15, "0": 3.22, "-1": 5.63}, "formation_energy_with_fermi_level_in_mid_gap_eV": 1.85, "growth_for_these_energies": {"favours_the_defect": "most", "chemical_potentials_from_elements_at_0_K_eV": {"H": -0.71}, "in_equilibrium_with": ["H₂ gas at 1000 K and 1 bar"]}, "capture_of_a_carrier": {"charge_before": -1, "captures": "hole", "zero_phonon_line_eV": 2.41, "relaxation_energy_eV": 0.13, "mean_phonon_energy_meV": 124, "huang_rhys_factor": null, "classical_barrier_to_nonradiative_capture_eV": 9.94, "emission_peak_if_radiative_eV": 2.28, "emission_width_at_300_K_eV": 0.3}}, "structure": {"cell": {"a": 6.132, "c": 11.896}, "sites": [["B", "18h", 0.1033, 0.8967, 0.3816], ["B", "18h", 0.1503, 0.8497, 0.5279], ["As", "6c", 0, 0, 0.1004]], "relaxed_in": "r²SCAN", "starting_structure": "a calculated one from the Materials Project"}, "ground_state": {"method": "r²SCAN", "program": "our DFT code", "energy_above_hull_meV_per_atom": 0, "magnetic_order": "none"}, "notes_on_the_results": {"notes": ["Aligned by the mean electrostatic potential, HSE06's valence-band top lies 0.34 eV below r²SCAN's, and its conduction-band bottom 0.18 eV above r²SCAN's, whose gap is 2.88 eV with the supercell's settings. Unless it is said below, a deep level stays put while those edges move, so its depth changes by that edge's shift.", "The level (+1/−1) takes more than one electron at once (negative U), and there the charge 0 lies 0.33 eV higher.", "At a charge of +1, it has 2 B at 1.23 to 1.28 Å. At a charge of −1, it has 1 As at 1.54 Å.", "At a charge of −1 the defect can capture a hole from the valence-band top, which frees 2.41 eV. The atoms then move, by 1.0 amu^½ Å in mass-weighted distance, and give 0.13 eV to phonons, so the emission peaks at 2.28 eV. By the forces that set off that motion, the phonons' mean energy is 124 meV, and so the Huang–Rhys factor is 1.1. That makes the band 0.30 eV wide at half its height in the cold, and 0.30 eV at 300 K. The two states' parabolas cross 9.9 eV up, which is the classical barrier to capture without light. Any error in HSE06's gap passes into these energies. This capture is at the level (0/−1), 2.41 eV above the valence-band top and 0.99 eV below the conduction-band bottom. That isn't among the levels above, since the state at a charge of 0 misses being stable by 0.33 eV where it comes nearest. In that state, with one unpaired electron and 47% of the atoms' spin on one As and one H, it has 1 As at 1.74 Å and 3 B at 1.87 Å. Stiff modes rule the phonons' mean energy, and far softer ones the atoms' motion, so that Huang–Rhys factor can't be trusted. In our tests in GaN, this method's emission peaks were 0.15 to 0.9 eV too low."]}, "run_times": {"this_property": ["Our DFT code, r²SCAN single point (14 atoms, 80 k-points): 4 s on 4 vCPUs (AMD EPYC 9R14).", "Our DFT code, HSE06 single point with band energies (14 atoms, 80 k-points, bands at 5 k-points): 41 s on 16 vCPUs (AMD EPYC).", "Our DFT code, r²SCAN single point with band energies (14 atoms, 175 k-points, bands at 4 k-points): 8 s on 4 vCPUs (AMD EPYC).", "Our DFT code, r²SCAN DFPT Γ-point phonons, permittivity and Born charges with their ground state (14 atoms, 5×5×5 k-mesh, further k-points of its own for the field's response): 18 s on 16 vCPUs (AMD EPYC).", "pydefect, finite-size charge corrections, 14 runs: 2 to 3 s each on 4 vCPUs, summing to 30 s.", "Its runs, timed or not, include those on the perfect crystal, and any on an element, but not those behind its hull of competing phases."]}}